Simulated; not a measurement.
{"formula": "Ag2CuHgCl6", "space_group": "P1", "property": "refractive index and optical absorption", "method": {"name": "r²SCAN+rVV10 by independent particles, moved to HSE06's gap, without excitons, local fields, phonons or spin–orbit coupling", "program": "dft", "known_error": "We have no test on magnets, and in our tests on 54 other crystals with direct gaps over 1.2 eV, it missed the refractive index measured below the gap by 3% on average."}, "notes": ["The onsets share the error of HSE06's gap. In our tests on 44 magnetic insulators of 3d metals, HSE06 missed the measured gap, mostly an edge of absorption, by 0.7 eV on average, and was usually too wide.", "The remaining notes are on the crystal's structure and ground state.", "r²SCAN binds monovalent Cu in halides too weakly against divalent Cu and the metal, by 0.3 to 0.5 eV for each Cu atom in our tests against measurement. So it makes the real CuCl, CuBr and CuI unstable, and halides with less Cu too stable.", "Without a U, the gap in r²SCAN+rVV10 of a compound with moments on an open d shell can be several times too narrow.", "r²SCAN+rVV10 can choose the wrong magnetic order, or give one to a crystal that really has none."], "caution": "Some of these results are doubtful; see the notes after them.", "structure": {"cell": {"a": 6.485, "b": 6.714, "c": 6.73, "alpha": 65.84, "beta": 64.73, "gamma": 63.81}, "sites": [["Ag", "1a", 0, 0, 0], ["Ag", "1a", 0.4409, 0.5234, 0.5405], ["Cu", "1a", 0.763, 0.6309, 0.8279], ["Hg", "1a", 0.255, 0.1482, 0.3206], ["Cl", "1a", 0.0375, 0.8903, 0.4162], ["Cl", "1a", 0.1161, 0.3964, 0.9169], ["Cl", "1a", 0.4199, 0.8559, 0.7224], ["Cl", "1a", 0.5168, 0.361, 0.2192], ["Cl", "1a", 0.6769, 0.8489, 0.0556], ["Cl", "1a", 0.8452, 0.3905, 0.6187]], "relaxed_in": "r²SCAN+rVV10", "starting_structure": "a calculated one from the Alexandria database"}, "values": {"refractive_index_at_long_wavelengths": 2.11, "electronic_permittivity": 4.43, "refractive_index_at_589_nm": 2.48, "refractive_index_at_589_nm_by_polarisation": {"at 59° from c": 2.15, "at 51° from b": 2.46, "at 32° from a": 2.8}, "birefringence_at_long_wavelengths": 0.228, "birefringence_at_589_nm": 0.652, "abbe_number": null, "onset_of_direct_absorption_at_1_per_μm_eV": 2.16, "onset_above_band_gap_eV": 0.11, "onset_of_direct_absorption_at_10_per_μm_eV": 2.23, "direct_absorption_at_589_nm_per_μm": 0, "efficiency_of_an_ideal_solar_cell_0.5_μm_thick_by_direct_absorption_percent": 18.1}, "ground_state": {"method": "r²SCAN+rVV10", "program": "dft", "energy_above_hull_meV_per_atom": 36, "magnetic_order": "antiferromagnetic"}, "notes_on_the_results": {"notes": ["Every transition is moved up by 1.36 eV, which makes the least direct gap 2.16 eV, as in HSE06. The band gap in HSE06 is 2.05 eV, and without phonons nothing is absorbed between the two.", "The transition across r²SCAN+rVV10's least direct gap is forbidden or nearly so: its Kane energy 2|p|²/m is under 0.01 eV. No transition at that point up to 3.0 eV higher has a mean Kane energy of 1 eV. But absorption is strong just above that gap, so the transition across the least direct gap doesn't describe the edge.", "The polarisations' onsets lie close together: their spread, from where one reaches 1 per μm to where all do, is 0.02 eV.", "Up to 9 eV, the mean ε₂, smoothed by 0.1 eV, has peaks of 2.2 at 2.4 eV, 2.3 at 4.5 eV and 4.2 at 8.2 eV.", "The mean index doesn't rise from 656 nm to 486, where it is 2.29 and 2.08, so it has no Abbe number.", "Sunlight (AM1.5G) offers 13.4 mA/cm² above the band gap of 2.05 eV, of which a film 500 nm thick on a mirror, with no reflection at its front, absorbs 11.2 by direct transitions. With only the radiative loss of a perfect absorber with that gap, a film's efficiency would be 18.1%. That is as uncertain as the absorption near the edge.", "The shift exceeds the gap that it corrects, so the strength of the absorption near the edge is uncertain. Where that absorption is strong, the index is uncertain too, even at long wavelengths. In a magnet one shift for all transitions is crude, and those within an ion's own shell, which colour many such crystals, are missing. If p, d or f levels of Hg form a band edge, spin–orbit coupling mixes them, which can brighten a weak or forbidden transition, though not one that parity forbids.", "The remaining notes are on the crystal's structure and ground state.", "The crystal's relaxation moved far from the starting structure."]}, "run_times": {"this_property": ["HSE06 single point with band energies (20 atoms, 18 k-points, bands at 8 k-points, spin-polarised): 3.7 min on 16 vCPUs (Intel Xeon).", "r²SCAN+rVV10 single point with independent-particle optics (20 atoms, 108 k-points, 204 bands, k·p interpolation between the k-points, spin-polarised): 5.4 min on 16 vCPUs (Intel Xeon).", "r²SCAN+rVV10 single point with independent-particle optics (20 atoms, 108 k-points, 1 k-point for the optics, 30 empty bands, spin-polarised): 3.6 min on 16 vCPUs (Intel Xeon).", "Together these used 3.4 vCPU-hours."]}}